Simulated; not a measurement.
{"material": "amorphous ErScO₃ on GaN", "family": "amorphous insulators on GaN and silicon carbide", "design": {"channel": "GaN", "host": "Sc", "guest": "Er", "share": 0.5, "nitrogen": 0}, "what": "one periodic stack of amorphous ErScO₃ and GaN(0001), with two interfaces", "formula": "Er21Ga120Sc21H18N120O72", "method": "Quenched from the melt with the learned potential PET-MAD, and partly relaxed in r²SCAN (our DFT code) with the channel's inner planes held. The barriers use this stack's line-up, HSE06 edges for the channel, and dielectric-dependent PBE0 edges for the vibrating glass. The channel is two mirrored halves, whose backs are capped with hydrogen and face each other across a gap.", "check_against_measurements": {"summary": "Barriers for holes were compared with 18 photoemission values from three groups, mostly of simple oxides on GaN. A change of insulator within one group's values was 0.63 eV off, against 1.03 eV for predicting no change, but among the metal oxides alone it was hardly better than predicting no change. Barriers for electrons failed the same check (1.6 eV off, no better than no change), and oxynitrides, the interface's own dipole and the other properties are unchecked.", "properties": {"barrier for holes": {"bar": "missed, with an error in a change of 0.63 eV, where 0.5 was allowed and predicting no change gives 1.03", "least_change_taken_as_resolved": "0.65 eV"}}, "failed": {"barrier for electrons": "an error in a change of 1.63 eV, against a bar of 0.50 and 1.60 for predicting no change"}}, "known_limit": "Against 12 measured cases on GaN and SiC, ten of this method's conduction edges were within about 0.8 eV, as often high as low. MgO's was about 3 eV too low, and that of an oxide of Al and Ti 1.5 eV too high. So a change in the barrier for electrons between insulators was no better than predicting none. Where our DFT code holds a lanthanide's 4f shell in the core, it uses pslibrary's PAW files with an added f projector. That projector was set by agreement with VASP, so a repeat in VASP isn't wholly independent.", "caveats": ["The learned potential treated Er as Y. DFT has Er with its 4f shell in the core, so the edges leave out any 4f levels.", "By our own rule, a cell is partly crystallised if its cations' strongest Bragg peak is over half a perfect crystal's. Glassy ones have 0.15 to 0.4 of it, and some lie between.", "The hybrid's gaps of these glasses can miss those of real films by about 2 eV either way. Silica's is 9.9 eV against a measured 8.9 (Afanas'ev and Stesmans, 2000), and MgO's barriers on GaN are 2.3 eV for holes and 0.1 for electrons, against a measured 1.2 and 2.8 (Supardan and colleagues, 2019)."], "quench_ps": 13.8, "partly_crystallised": false, "strongest_bragg_peak_of_the_cations": 0.244, "barriers_ev": {"electrons": 1.174, "holes": 1.34}, "r2scan_gap_at_one_k_point_ev": 2.354, "largest_force_left_ev_angstrom": 0.111, "structure_from_learned_potential": {"lattice_angstrom": [[9.567, 5.524, 0.0], [-9.567, 5.524, 0.0], [0.0, 0.0, 45.058]], "sites_fractional": [["Ga", 0.0027, 0.4971, 0.623], ["Ga", 0.1686, 0.8279, 0.6207], ["Ga", 0.0056, 0.9986, 0.6219], ["Ga", 0.1688, 0.3318, 0.6235], ["Ga", 0.3375, 0.6655, 0.6234], ["Ga", 0.3391, 0.1674, 0.6206], ["Ga", 0.5044, 0.4987, 0.6228], ["Ga", 0.6695, 0.8311, 0.6233], ["Ga", 0.5034, 0.9981, 0.6233], ["Ga", 0.6709, 0.3318, 0.6229], ["Ga", 0.8371, 0.6639, 0.6237], ["Ga", 0.8363, 0.1653, 0.623], ["N", 0.1698, 0.6615, 0.6082], ["N", 0.3366, 0.9974, 0.6082], ["N", 0.1706, 0.1671, 0.6082], ["N", 0.3372, 0.4988, 0.6091], ["N", 0.5032, 0.8312, 0.6087], ["N", 0.5062, 0.3344, 0.608], ["N", 0.6706, 0.6655, 0.6089], ["N", 0.8364, 0.9983, 0.6091], ["N", 0.6697, 0.1652, 0.6086], ["N", 0.837, 0.4981, 0.6087], ["N", 0.0014, 0.8298, 0.6082], ["N", 0.002, 0.3313, 0.6085], ["Ga", 0.167, 0.6654, 0.5649], ["Ga", 0.3342, 0.9996, 0.5649], ["Ga", 0.1669, 0.1671, 0.565], ["Ga", 0.3338, 0.4999, 0.5655], ["Ga", 0.5003, 0.8329, 0.5653], ["Ga", 0.5013, 0.334, 0.5648], ["Ga", 0.6674, 0.6667, 0.5654], ["Ga", 0.8333, 0.9998, 0.5654], ["Ga", 0.6671, 0.1665, 0.5653], ["Ga", 0.8338, 0.4998, 0.5654], ["Ga", 0.9996, 0.8325, 0.565], ["Ga", 0.0002, 0.3332, 0.5653], ["N", 0.0, 0.5, 0.5508], ["N", 0.1667, 0.8333, 0.5508], ["N", 0.0, 0.0, 0.5508], ["N", 0.1667, 0.3333, 0.5508], ["N", 0.3333, 0.6667, 0.5508], ["N", 0.3333, 0.1667, 0.5508], ["N", 0.5, 0.5, 0.5508], ["N", 0.6667, 0.8333, 0.5508], ["N", 0.5, 0.0, 0.5508], ["N", 0.6667, 0.3333, 0.5508], ["N", 0.8333, 0.6667, 0.5508], ["N", 0.8333, 0.1667, 0.5508], ["Ga", 0.0, 0.5, 0.5074], ["Ga", 0.1667, 0.8333, 0.5074], ["Ga", 0.0, 0.0, 0.5074], ["Ga", 0.1667, 0.3333, 0.5074], ["Ga", 0.3333, 0.6667, 0.5074], ["Ga", 0.3333, 0.1667, 0.5074], ["Ga", 0.5, 0.5, 0.5074], ["Ga", 0.6667, 0.8333, 0.5074], ["Ga", 0.5, 0.0, 0.5074], ["Ga", 0.6667, 0.3333, 0.5074], ["Ga", 0.8333, 0.6667, 0.5074], ["Ga", 0.8333, 0.1667, 0.5074], ["N", 0.1667, 0.6667, 0.4932], ["N", 0.3333, 1.0, 0.4932], ["N", 0.1667, 0.1667, 0.4932], ["N", 0.3333, 0.5, 0.4932], ["N", 0.5, 0.8333, 0.4932], ["N", 0.5, 0.3333, 0.4932], ["N", 0.6667, 0.6667, 0.4932], ["N", 0.8333, 1.0, 0.4932], ["N", 0.6667, 0.1667, 0.4932], ["N", 0.8333, 0.5, 0.4932], ["N", 0.0, 0.8333, 0.4932], ["N", 1.0, 0.3333, 0.4932], ["Ga", 0.1667, 0.6667, 0.4498], ["Ga", 0.3333, 1.0, 0.4498], ["Ga", 0.1667, 0.1667, 0.4498], ["Ga", 0.3333, 0.5, 0.4498], ["Ga", 0.5, 0.8333, 0.4498], ["Ga", 0.5, 0.3333, 0.4498], ["Ga", 0.6667, 0.6667, 0.4498], ["Ga", 0.8333, 1.0, 0.4498], ["Ga", 0.6667, 0.1667, 0.4498], ["Ga", 0.8333, 0.5, 0.4498], ["Ga", 0.0, 0.8333, 0.4498], ["Ga", 1.0, 0.3333, 0.4498], ["N", 0.0, 0.5, 0.4356], ["N", 0.1667, 0.8333, 0.4356], ["N", 0.0, 0.0, 0.4356], ["N", 0.1667, 0.3333, 0.4356], ["N", 0.3333, 0.6667, 0.4356], ["N", 0.3333, 0.1667, 0.4356], ["N", 0.5, 0.5, 0.4356], ["N", 0.6667, 0.8333, 0.4356], ["N", 0.5, 0.0, 0.4356], ["N", 0.6667, 0.3333, 0.4356], ["N", 0.8333, 0.6667, 0.4356], ["N", 0.8333, 0.1667, 0.4356], ["Ga", 0.0, 0.5, 0.3921], ["Ga", 0.1667, 0.8333, 0.3921], ["Ga", 0.0, 0.0, 0.3921], ["Ga", 0.1667, 0.3333, 0.3921], ["Ga", 0.3333, 0.6667, 0.3921], ["Ga", 0.3333, 0.1667, 0.3921], ["Ga", 0.5, 0.5, 0.3921], ["Ga", 0.6667, 0.8333, 0.3921], ["Ga", 0.5, 0.0, 0.3921], ["Ga", 0.6667, 0.3333, 0.3921], ["Ga", 0.8333, 0.6667, 0.3921], ["Ga", 0.8333, 0.1667, 0.3921], ["N", 0.1667, 0.6667, 0.3779], ["N", 0.3333, 1.0, 0.3779], ["N", 0.1667, 0.1667, 0.3779], ["N", 0.3333, 0.5, 0.3779], ["N", 0.5, 0.8333, 0.3779], ["N", 0.5, 0.3333, 0.3779], ["N", 0.6667, 0.6667, 0.3779], ["N", 0.8333, 1.0, 0.3779], ["N", 0.6667, 0.1667, 0.3779], ["N", 0.8333, 0.5, 0.3779], ["N", 0.0, 0.8333, 0.3779], ["N", 1.0, 0.3333, 0.3779], ["H", 0.3333, 1.0, 0.3553], ["H", 0.1667, 0.1667, 0.3553], ["H", 0.3333, 0.5, 0.3553], ["H", 0.5, 0.8333, 0.3553], ["H", 0.6667, 0.6667, 0.3553], ["H", 0.6667, 0.1667, 0.3553], ["H", 0.8333, 0.5, 0.3553], ["H", 0.0, 0.8333, 0.3553], ["H", 1.0, 0.3333, 0.3553], ["Ga", 0.9997, 0.5002, 0.9993], ["Ga", 0.1639, 0.8344, 0.0], ["Ga", 0.9966, 0.9966, 0.001], ["Ga", 0.167, 0.3364, 0.0017], ["Ga", 0.333, 0.6685, 0.0004], ["Ga", 0.3283, 0.1647, 0.9998], ["Ga", 0.497, 0.4983, 0.0003], ["Ga", 0.6636, 0.8292, 0.0005], ["Ga", 0.4925, 0.9992, 0.0005], ["Ga", 0.6627, 0.3323, 0.9996], ["Ga", 0.8301, 0.6627, 0.9995], ["Ga", 0.8312, 0.1645, 0.9986], ["N", 0.1652, 0.6679, 0.0142], ["N", 0.3282, 0.9995, 0.015], ["N", 0.163, 0.1661, 0.0144], ["N", 0.3337, 0.5021, 0.015], ["N", 0.4992, 0.8348, 0.0143], ["N", 0.4958, 0.3316, 0.0143], ["N", 0.6646, 0.6635, 0.0143], ["N", 0.8298, 0.9981, 0.0141], ["N", 0.6648, 0.1654, 0.0131], ["N", 0.8315, 0.498, 0.014], ["N", 0.9957, 0.8295, 0.0144], ["N", 0.9958, 0.3315, 0.0138], ["Ga", 0.1665, 0.6669, 0.0574], ["Ga", 0.3325, 1.0, 0.0579], ["Ga", 0.1666, 0.1665, 0.0577], ["Ga", 0.3341, 0.5007, 0.058], ["Ga", 0.4998, 0.8336, 0.0576], ["Ga", 0.4997, 0.3331, 0.0574], ["Ga", 0.6668, 0.6663, 0.0576], ["Ga", 0.8327, 0.0001, 0.0574], ["Ga", 0.6669, 0.1667, 0.057], ["Ga", 0.8334, 0.4999, 0.0573], ["Ga", 0.9994, 0.8325, 0.0576], ["Ga", 0.9991, 0.3331, 0.0573], ["N", 0.0, 0.5, 0.0718], ["N", 0.1667, 0.8333, 0.0718], ["N", 0.0, 0.0, 0.0718], ["N", 0.1667, 0.3333, 0.0718], ["N", 0.3333, 0.6667, 0.0718], ["N", 0.3333, 0.1667, 0.0718], ["N", 0.5, 0.5, 0.0718], ["N", 0.6667, 0.8333, 0.0718], ["N", 0.5, 0.0, 0.0718], ["N", 0.6667, 0.3333, 0.0718], ["N", 0.8333, 0.6667, 0.0718], ["N", 0.8333, 0.1667, 0.0718], ["Ga", 0.0, 0.5, 0.1153], ["Ga", 0.1667, 0.8333, 0.1153], ["Ga", 0.0, 0.0, 0.1153], ["Ga", 0.1667, 0.3333, 0.1153], ["Ga", 0.3333, 0.6667, 0.1153], ["Ga", 0.3333, 0.1667, 0.1153], ["Ga", 0.5, 0.5, 0.1153], ["Ga", 0.6667, 0.8333, 0.1153], ["Ga", 0.5, 0.0, 0.1153], ["Ga", 0.6667, 0.3333, 0.1153], ["Ga", 0.8333, 0.6667, 0.1153], ["Ga", 0.8333, 0.1667, 0.1153], ["N", 0.1667, 0.6667, 0.1295], ["N", 0.3333, 1.0, 0.1295], ["N", 0.1667, 0.1667, 0.1295], ["N", 0.3333, 0.5, 0.1295], ["N", 0.5, 0.8333, 0.1295], ["N", 0.5, 0.3333, 0.1295], ["N", 0.6667, 0.6667, 0.1295], ["N", 0.8333, 1.0, 0.1295], ["N", 0.6667, 0.1667, 0.1295], ["N", 0.8333, 0.5, 0.1295], ["N", 0.0, 0.8333, 0.1295], ["N", 1.0, 0.3333, 0.1295], ["Ga", 0.1667, 0.6667, 0.1729], ["Ga", 0.3333, 1.0, 0.1729], ["Ga", 0.1667, 0.1667, 0.1729], ["Ga", 0.3333, 0.5, 0.1729], ["Ga", 0.5, 0.8333, 0.1729], ["Ga", 0.5, 0.3333, 0.1729], ["Ga", 0.6667, 0.6667, 0.1729], ["Ga", 0.8333, 1.0, 0.1729], ["Ga", 0.6667, 0.1667, 0.1729], ["Ga", 0.8333, 0.5, 0.1729], ["Ga", 0.0, 0.8333, 0.1729], ["Ga", 1.0, 0.3333, 0.1729], ["N", 0.0, 0.5, 0.1871], ["N", 0.1667, 0.8333, 0.1871], ["N", 0.0, 0.0, 0.1871], ["N", 0.1667, 0.3333, 0.1871], ["N", 0.3333, 0.6667, 0.1871], ["N", 0.3333, 0.1667, 0.1871], ["N", 0.5, 0.5, 0.1871], ["N", 0.6667, 0.8333, 0.1871], ["N", 0.5, 0.0, 0.1871], ["N", 0.6667, 0.3333, 0.1871], ["N", 0.8333, 0.6667, 0.1871], ["N", 0.8333, 0.1667, 0.1871], ["Ga", 0.0, 0.5, 0.2306], ["Ga", 0.1667, 0.8333, 0.2306], ["Ga", 0.0, 0.0, 0.2306], ["Ga", 0.1667, 0.3333, 0.2306], ["Ga", 0.3333, 0.6667, 0.2306], ["Ga", 0.3333, 0.1667, 0.2306], ["Ga", 0.5, 0.5, 0.2306], ["Ga", 0.6667, 0.8333, 0.2306], ["Ga", 0.5, 0.0, 0.2306], ["Ga", 0.6667, 0.3333, 0.2306], ["Ga", 0.8333, 0.6667, 0.2306], ["Ga", 0.8333, 0.1667, 0.2306], ["N", 0.1667, 0.6667, 0.2448], ["N", 0.3333, 1.0, 0.2448], ["N", 0.1667, 0.1667, 0.2448], ["N", 0.3333, 0.5, 0.2448], ["N", 0.5, 0.8333, 0.2448], ["N", 0.5, 0.3333, 0.2448], ["N", 0.6667, 0.6667, 0.2448], ["N", 0.8333, 1.0, 0.2448], ["N", 0.6667, 0.1667, 0.2448], ["N", 0.8333, 0.5, 0.2448], ["N", 0.0, 0.8333, 0.2448], ["N", 1.0, 0.3333, 0.2448], ["H", 0.3333, 1.0, 0.2674], ["H", 0.1667, 0.1667, 0.2674], ["H", 0.3333, 0.5, 0.2674], ["H", 0.5, 0.8333, 0.2674], ["H", 0.6667, 0.6667, 0.2674], ["H", 0.6667, 0.1667, 0.2674], ["H", 0.8333, 0.5, 0.2674], ["H", 0.0, 0.8333, 0.2674], ["H", 1.0, 0.3333, 0.2674], ["O", 0.1214, 0.1188, 0.8328], ["Er", 0.0783, 0.4484, 0.8705], ["Sc", 0.4847, 0.3203, 0.9353], ["O", 0.6772, 0.004, 0.7141], ["Sc", 0.6596, 0.6635, 0.934], ["O", 0.2202, 0.9192, 0.835], ["O", 0.4919, 0.4999, 0.9582], ["Er", 0.3376, 0.1216, 0.818], ["O", 0.3419, 0.6725, 0.6652], ["O", 0.1664, 0.816, 0.6615], ["O", 0.9778, 0.3552, 0.7779], ["O", 0.5227, 0.6792, 0.7144], ["Er", 0.7097, 0.7934, 0.8678], ["O", 0.4739, 0.9927, 0.9597], ["Sc", 0.0772, 0.2757, 0.8073], ["O", 0.1537, 0.7803, 0.7729], ["O", 0.2522, 0.3543, 0.7854], ["Er", 0.3835, 0.7465, 0.8789], ["Sc", 0.7479, 0.6108, 0.8114], ["O", 0.0023, 0.498, 0.6648], ["O", 0.6397, 0.9422, 0.8907], ["O", 0.1739, 0.3495, 0.9608], ["Er", 0.1015, 0.5583, 0.7568], ["Sc", 0.3238, 0.5033, 0.9358], ["O", 0.5815, 0.5999, 0.8418], ["O", 0.4182, 0.9721, 0.7949], ["Sc", 0.5033, 0.8387, 0.6913], ["Er", 0.823, 0.1569, 0.7534], ["O", 0.8429, 0.1666, 0.6646], ["O", 0.5168, 0.1782, 0.7176], ["O", 0.8405, 0.5353, 0.7785], ["Er", 0.0287, 0.1726, 0.9368], ["O", 0.8233, 0.6416, 0.6645], ["O", 0.9459, 0.3101, 0.8348], ["O", 0.6385, 0.1459, 0.8413], ["O", 0.1544, 0.9833, 0.7321], ["Sc", 0.1738, 0.6753, 0.6886], ["O", 0.1354, 0.9951, 0.9008], ["O", 0.7375, 0.4469, 0.8334], ["O", 0.8345, 0.3192, 0.7133], ["O", 0.1628, 0.5019, 0.7145], ["Er", 0.8315, 0.4735, 0.9295], ["O", 0.216, 0.5588, 0.9073], ["O", 0.275, 0.4508, 0.8505], ["O", 0.9868, 0.1081, 0.7809], ["O", 0.819, 0.8039, 0.9084], ["O", 0.5083, 0.493, 0.6647], ["Er", 0.1901, 0.1991, 0.7491], ["Er", 0.399, 0.5494, 0.8082], ["O", 0.1642, 0.345, 0.6639], ["Er", 0.1922, 0.9951, 0.684], ["O", 0.8326, 0.3382, 0.8917], ["Er", 0.8064, 0.1401, 0.8675], ["Sc", 0.3336, 0.0111, 0.9315], ["Sc", 0.4967, 0.3151, 0.6885], ["O", 0.0051, 0.5151, 0.9586], ["O", 0.3154, 0.3368, 0.908], ["Sc", 0.0054, 0.33, 0.69], ["Sc", 0.8409, 0.4955, 0.6912], ["O", 0.6558, 0.3463, 0.9592], ["Er", 0.3549, 0.9827, 0.7493], ["Er", 0.8592, 0.9945, 0.6909], ["O", 0.4842, 0.1709, 0.909], ["Sc", 0.932, 0.9561, 0.8141], ["O", 0.334, 0.8303, 0.7137], ["Er", 0.9727, 0.7694, 0.7496], ["Er", 0.6353, 0.9773, 0.9376], ["O", 0.6723, 0.949, 0.776], ["Er", 0.6595, 0.7663, 0.7553], ["Sc", 0.1716, 0.6802, 0.9363], ["O", 0.7857, 0.9752, 0.836], ["O", 0.6505, 0.8127, 0.9594], ["Sc", 0.2654, 0.7806, 0.8117], ["O", 0.6689, 0.4858, 0.7137], ["O", 0.6716, 0.3257, 0.6647], ["O", 0.6286, 0.471, 0.9041], ["O", 0.4568, 0.7948, 0.8323], ["O", 0.525, 0.9966, 0.6638], ["O", 0.9963, 0.9903, 0.96], ["Er", 0.6219, 0.3003, 0.8705], ["O", 0.2735, 0.6261, 0.7877], ["O", 0.3524, 0.3226, 0.7162], ["Sc", 0.6774, 0.6566, 0.6889], ["O", 0.3039, 0.8443, 0.9067], ["O", 0.0233, 0.2046, 0.8887], ["O", 0.8162, 0.8066, 0.72], ["O", 0.0075, 0.6381, 0.7174], ["Sc", 0.4487, 0.465, 0.8742], ["Sc", 0.9857, 0.8362, 0.9341], ["O", 0.5036, 0.6432, 0.901], ["O", 0.3306, 0.1619, 0.959], ["O", 0.6728, 0.8224, 0.6649], ["O", 0.0203, 0.9968, 0.6628], ["O", 0.8324, 0.1452, 0.9565], ["O", 0.8867, 0.7823, 0.8426], ["O", 0.3729, 0.1822, 0.7712], ["O", 0.8239, 0.6636, 0.9577], ["O", 0.1618, 0.6602, 0.8519], ["O", 0.3233, 0.6604, 0.9598], ["Er", 0.337, 0.4901, 0.6936], ["O", 0.1594, 0.8423, 0.9583], ["Sc", 0.1907, 0.1748, 0.8764], ["Sc", 0.6644, 0.1592, 0.69], ["Sc", 0.59, 0.9816, 0.8124], ["O", 0.6854, 0.2329, 0.7766], ["O", 0.0041, 0.6756, 0.9104], ["O", 0.3533, 0.1701, 0.6614], ["Sc", 0.8237, 0.3675, 0.8051], ["Er", 0.0732, 0.8004, 0.8683], ["O", 0.8454, 0.7986, 0.7837], ["Er", 0.5969, 0.3581, 0.756], ["O", 0.5811, 0.5587, 0.7803], ["O", 0.4072, 0.2707, 0.8554], ["O", 0.9963, 0.1775, 0.7195]]}, "structure_after_r2scan": {"lattice_angstrom": [[9.567, 5.524, 0.0], [-9.567, 5.524, 0.0], [0.0, 0.0, 45.058]], "sites_fractional": [["Ga", 0.0022, 0.5004, 0.6235], ["Ga", 0.1681, 0.8315, 0.6213], ["Ga", 0.0039, 0.001, 0.6223], ["Ga", 0.1692, 0.3355, 0.6243], ["Ga", 0.337, 0.6685, 0.624], ["Ga", 0.3374, 0.1691, 0.6213], ["Ga", 0.5031, 0.5017, 0.6233], ["Ga", 0.6693, 0.8339, 0.6238], ["Ga", 0.5035, 0.001, 0.6235], ["Ga", 0.6702, 0.3345, 0.6231], ["Ga", 0.8358, 0.6661, 0.6239], ["Ga", 0.8362, 0.1683, 0.6234], ["N", 0.1697, 0.6651, 0.6088], ["N", 0.3365, 0.0003, 0.6085], ["N", 0.1696, 0.1698, 0.6087], ["N", 0.3367, 0.502, 0.6094], ["N", 0.5029, 0.8337, 0.6091], ["N", 0.5048, 0.3366, 0.6086], ["N", 0.6696, 0.6678, 0.6092], ["N", 0.8358, 0.0009, 0.6093], ["N", 0.6697, 0.1681, 0.6088], ["N", 0.8364, 0.5005, 0.6089], ["N", 0.0007, 0.8324, 0.6085], ["N", 0.0023, 0.3345, 0.609], ["Ga", 0.1671, 0.6659, 0.5653], ["Ga", 0.3342, 0.0, 0.5651], ["Ga", 0.1669, 0.1676, 0.5653], ["Ga", 0.3337, 0.5003, 0.5658], ["Ga", 0.5003, 0.8332, 0.5656], ["Ga", 0.5011, 0.3344, 0.5652], ["Ga", 0.6671, 0.6669, 0.5656], ["Ga", 0.8333, 0.0001, 0.5656], ["Ga", 0.6672, 0.1669, 0.5655], ["Ga", 0.8339, 0.5002, 0.5655], ["Ga", 0.9995, 0.8328, 0.5652], ["Ga", 0.0004, 0.3336, 0.5656], ["N", 0.0, 0.5, 0.5508], ["N", 0.1667, 0.8333, 0.5508], ["N", 0.0, 0.0, 0.5508], ["N", 0.1667, 0.3333, 0.5508], ["N", 0.3333, 0.6667, 0.5508], ["N", 0.3333, 0.1667, 0.5508], ["N", 0.5, 0.5, 0.5508], ["N", 0.6667, 0.8333, 0.5508], ["N", 0.5, 0.0, 0.5508], ["N", 0.6667, 0.3333, 0.5508], ["N", 0.8333, 0.6667, 0.5508], ["N", 0.8333, 0.1667, 0.5508], ["Ga", 0.0, 0.5, 0.5074], ["Ga", 0.1667, 0.8333, 0.5074], ["Ga", 0.0, 0.0, 0.5074], ["Ga", 0.1667, 0.3333, 0.5074], ["Ga", 0.3333, 0.6667, 0.5074], ["Ga", 0.3333, 0.1667, 0.5074], ["Ga", 0.5, 0.5, 0.5074], ["Ga", 0.6667, 0.8333, 0.5074], ["Ga", 0.5, 0.0, 0.5074], ["Ga", 0.6667, 0.3333, 0.5074], ["Ga", 0.8333, 0.6667, 0.5074], ["Ga", 0.8333, 0.1667, 0.5074], ["N", 0.1667, 0.6667, 0.4932], ["N", 0.3333, 1.0, 0.4932], ["N", 0.1667, 0.1667, 0.4932], ["N", 0.3333, 0.5, 0.4932], ["N", 0.5, 0.8333, 0.4932], ["N", 0.5, 0.3333, 0.4932], ["N", 0.6667, 0.6667, 0.4932], ["N", 0.8333, 1.0, 0.4932], ["N", 0.6667, 0.1667, 0.4932], ["N", 0.8333, 0.5, 0.4932], ["N", 0.0, 0.8333, 0.4932], ["N", 1.0, 0.3333, 0.4932], ["Ga", 0.1667, 0.6667, 0.4498], ["Ga", 0.3333, 1.0, 0.4498], ["Ga", 0.1667, 0.1667, 0.4498], ["Ga", 0.3333, 0.5, 0.4498], ["Ga", 0.5, 0.8333, 0.4498], ["Ga", 0.5, 0.3333, 0.4498], ["Ga", 0.6667, 0.6667, 0.4498], ["Ga", 0.8333, 1.0, 0.4498], ["Ga", 0.6667, 0.1667, 0.4498], ["Ga", 0.8333, 0.5, 0.4498], ["Ga", 0.0, 0.8333, 0.4498], ["Ga", 1.0, 0.3333, 0.4498], ["N", 0.0, 0.5, 0.4356], ["N", 0.1667, 0.8333, 0.4356], ["N", 0.0, 0.0, 0.4356], ["N", 0.1667, 0.3333, 0.4356], ["N", 0.3333, 0.6667, 0.4356], ["N", 0.3333, 0.1667, 0.4356], ["N", 0.5, 0.5, 0.4356], ["N", 0.6667, 0.8333, 0.4356], ["N", 0.5, 0.0, 0.4356], ["N", 0.6667, 0.3333, 0.4356], ["N", 0.8333, 0.6667, 0.4356], ["N", 0.8333, 0.1667, 0.4356], ["Ga", 0.0, 0.5, 0.3921], ["Ga", 0.1667, 0.8333, 0.3921], ["Ga", 0.0, 0.0, 0.3921], ["Ga", 0.1667, 0.3333, 0.3921], ["Ga", 0.3333, 0.6667, 0.3921], ["Ga", 0.3333, 0.1667, 0.3921], ["Ga", 0.5, 0.5, 0.3921], ["Ga", 0.6667, 0.8333, 0.3921], ["Ga", 0.5, 0.0, 0.3921], ["Ga", 0.6667, 0.3333, 0.3921], ["Ga", 0.8333, 0.6667, 0.3921], ["Ga", 0.8333, 0.1667, 0.3921], ["N", 0.1667, 0.6667, 0.3779], ["N", 0.3333, 1.0, 0.3779], ["N", 0.1667, 0.1667, 0.3779], ["N", 0.3333, 0.5, 0.3779], ["N", 0.5, 0.8333, 0.3779], ["N", 0.5, 0.3333, 0.3779], ["N", 0.6667, 0.6667, 0.3779], ["N", 0.8333, 1.0, 0.3779], ["N", 0.6667, 0.1667, 0.3779], ["N", 0.8333, 0.5, 0.3779], ["N", 0.0, 0.8333, 0.3779], ["N", 1.0, 0.3333, 0.3779], ["H", 0.3333, 1.0, 0.3553], ["H", 0.1667, 0.1667, 0.3553], ["H", 0.3333, 0.5, 0.3553], ["H", 0.5, 0.8333, 0.3553], ["H", 0.6667, 0.6667, 0.3553], ["H", 0.6667, 0.1667, 0.3553], ["H", 0.8333, 0.5, 0.3553], ["H", 0.0, 0.8333, 0.3553], ["H", 1.0, 0.3333, 0.3553], ["Ga", 0.9985, 0.5001, 0.9987], ["Ga", 0.1652, 0.8358, 0.9996], ["Ga", 0.9965, 0.9986, 0.9997], ["Ga", 0.1612, 0.3314, 0.0004], ["Ga", 0.3324, 0.6671, 0.0006], ["Ga", 0.3297, 0.1655, 0.999], ["Ga", 0.4962, 0.4985, 0.9994], ["Ga", 0.664, 0.8297, 0.9997], ["Ga", 0.4938, 0.0022, 0.001], ["Ga", 0.6633, 0.3343, 0.9987], ["Ga", 0.8305, 0.6639, 0.9988], ["Ga", 0.8219, 0.1603, 0.9986], ["N", 0.1648, 0.668, 0.0138], ["N", 0.3275, 0.0002, 0.0149], ["N", 0.1633, 0.1655, 0.0138], ["N", 0.3299, 0.4979, 0.0141], ["N", 0.4994, 0.835, 0.014], ["N", 0.4963, 0.3329, 0.0137], ["N", 0.6642, 0.6634, 0.0137], ["N", 0.8296, 0.9977, 0.0139], ["N", 0.6628, 0.1684, 0.014], ["N", 0.832, 0.4997, 0.0136], ["N", 0.9963, 0.8316, 0.0134], ["N", 0.9923, 0.3296, 0.013], ["Ga", 0.1662, 0.667, 0.0572], ["Ga", 0.3324, 0.0001, 0.0578], ["Ga", 0.1666, 0.1665, 0.0572], ["Ga", 0.3332, 0.4996, 0.0575], ["Ga", 0.5002, 0.8338, 0.0574], ["Ga", 0.4996, 0.3332, 0.0571], ["Ga", 0.6666, 0.6661, 0.0572], ["Ga", 0.833, 1.0, 0.0572], ["Ga", 0.6667, 0.1675, 0.0573], ["Ga", 0.8332, 0.5, 0.057], ["Ga", 0.9995, 0.8329, 0.0571], ["Ga", 0.9984, 0.3328, 0.0569], ["N", 0.0, 0.5, 0.0718], ["N", 0.1667, 0.8333, 0.0718], ["N", 0.0, 0.0, 0.0718], ["N", 0.1667, 0.3333, 0.0718], ["N", 0.3333, 0.6667, 0.0718], ["N", 0.3333, 0.1667, 0.0718], ["N", 0.5, 0.5, 0.0718], ["N", 0.6667, 0.8333, 0.0718], ["N", 0.5, 0.0, 0.0718], ["N", 0.6667, 0.3333, 0.0718], ["N", 0.8333, 0.6667, 0.0718], ["N", 0.8333, 0.1667, 0.0718], ["Ga", 0.0, 0.5, 0.1153], ["Ga", 0.1667, 0.8333, 0.1153], ["Ga", 0.0, 0.0, 0.1153], ["Ga", 0.1667, 0.3333, 0.1153], ["Ga", 0.3333, 0.6667, 0.1153], ["Ga", 0.3333, 0.1667, 0.1153], ["Ga", 0.5, 0.5, 0.1153], ["Ga", 0.6667, 0.8333, 0.1153], ["Ga", 0.5, 0.0, 0.1153], ["Ga", 0.6667, 0.3333, 0.1153], ["Ga", 0.8333, 0.6667, 0.1153], ["Ga", 0.8333, 0.1667, 0.1153], ["N", 0.1667, 0.6667, 0.1295], ["N", 0.3333, 1.0, 0.1295], ["N", 0.1667, 0.1667, 0.1295], ["N", 0.3333, 0.5, 0.1295], ["N", 0.5, 0.8333, 0.1295], ["N", 0.5, 0.3333, 0.1295], ["N", 0.6667, 0.6667, 0.1295], ["N", 0.8333, 1.0, 0.1295], ["N", 0.6667, 0.1667, 0.1295], ["N", 0.8333, 0.5, 0.1295], ["N", 0.0, 0.8333, 0.1295], ["N", 1.0, 0.3333, 0.1295], ["Ga", 0.1667, 0.6667, 0.1729], ["Ga", 0.3333, 1.0, 0.1729], ["Ga", 0.1667, 0.1667, 0.1729], ["Ga", 0.3333, 0.5, 0.1729], ["Ga", 0.5, 0.8333, 0.1729], ["Ga", 0.5, 0.3333, 0.1729], ["Ga", 0.6667, 0.6667, 0.1729], ["Ga", 0.8333, 1.0, 0.1729], ["Ga", 0.6667, 0.1667, 0.1729], ["Ga", 0.8333, 0.5, 0.1729], ["Ga", 0.0, 0.8333, 0.1729], ["Ga", 1.0, 0.3333, 0.1729], ["N", 0.0, 0.5, 0.1871], ["N", 0.1667, 0.8333, 0.1871], ["N", 0.0, 0.0, 0.1871], ["N", 0.1667, 0.3333, 0.1871], ["N", 0.3333, 0.6667, 0.1871], ["N", 0.3333, 0.1667, 0.1871], ["N", 0.5, 0.5, 0.1871], ["N", 0.6667, 0.8333, 0.1871], ["N", 0.5, 0.0, 0.1871], ["N", 0.6667, 0.3333, 0.1871], ["N", 0.8333, 0.6667, 0.1871], ["N", 0.8333, 0.1667, 0.1871], ["Ga", 0.0, 0.5, 0.2306], ["Ga", 0.1667, 0.8333, 0.2306], ["Ga", 0.0, 0.0, 0.2306], ["Ga", 0.1667, 0.3333, 0.2306], ["Ga", 0.3333, 0.6667, 0.2306], ["Ga", 0.3333, 0.1667, 0.2306], ["Ga", 0.5, 0.5, 0.2306], ["Ga", 0.6667, 0.8333, 0.2306], ["Ga", 0.5, 0.0, 0.2306], ["Ga", 0.6667, 0.3333, 0.2306], ["Ga", 0.8333, 0.6667, 0.2306], ["Ga", 0.8333, 0.1667, 0.2306], ["N", 0.1667, 0.6667, 0.2448], ["N", 0.3333, 1.0, 0.2448], ["N", 0.1667, 0.1667, 0.2448], ["N", 0.3333, 0.5, 0.2448], ["N", 0.5, 0.8333, 0.2448], ["N", 0.5, 0.3333, 0.2448], ["N", 0.6667, 0.6667, 0.2448], ["N", 0.8333, 1.0, 0.2448], ["N", 0.6667, 0.1667, 0.2448], ["N", 0.8333, 0.5, 0.2448], ["N", 0.0, 0.8333, 0.2448], ["N", 1.0, 0.3333, 0.2448], ["H", 0.3333, 1.0, 0.2674], ["H", 0.1667, 0.1667, 0.2674], ["H", 0.3333, 0.5, 0.2674], ["H", 0.5, 0.8333, 0.2674], ["H", 0.6667, 0.6667, 0.2674], ["H", 0.6667, 0.1667, 0.2674], ["H", 0.8333, 0.5, 0.2674], ["H", 0.0, 0.8333, 0.2674], ["H", 1.0, 0.3333, 0.2674], ["O", 0.1245, 0.1371, 0.8339], ["Er", 0.063, 0.466, 0.8719], ["Sc", 0.4892, 0.3247, 0.9342], ["O", 0.6797, 0.0135, 0.7144], ["Sc", 0.6627, 0.6641, 0.9324], ["O", 0.2062, 0.928, 0.8331], ["O", 0.4885, 0.4993, 0.9572], ["Er", 0.3252, 0.1343, 0.818], ["O", 0.3425, 0.6792, 0.666], ["O", 0.1663, 0.826, 0.6622], ["O", 0.9816, 0.3657, 0.7765], ["O", 0.5248, 0.689, 0.7152], ["Er", 0.7207, 0.8121, 0.8684], ["O", 0.4789, 0.0069, 0.9608], ["Sc", 0.0827, 0.2955, 0.8064], ["O", 0.1676, 0.802, 0.771], ["O", 0.2639, 0.3676, 0.7869], ["Er", 0.3677, 0.722, 0.8758], ["Sc", 0.751, 0.6284, 0.8113], ["O", 0.0025, 0.5055, 0.6653], ["O", 0.7109, 0.9805, 0.8953], ["O", 0.1505, 0.3286, 0.9589], ["Er", 0.0985, 0.5729, 0.7574], ["Sc", 0.3078, 0.4847, 0.9363], ["O", 0.5923, 0.6216, 0.8405], ["O", 0.4208, 0.9891, 0.7956], ["Sc", 0.5038, 0.8472, 0.6921], ["Er", 0.8255, 0.1723, 0.7529], ["O", 0.8443, 0.1726, 0.6649], ["O", 0.5137, 0.1871, 0.718], ["O", 0.8892, 0.5753, 0.7807], ["Er", 0.9807, 0.1596, 0.9361], ["O", 0.8201, 0.645, 0.6647], ["O", 0.9573, 0.3332, 0.8345], ["O", 0.6453, 0.1538, 0.8429], ["O", 0.1547, 0.9967, 0.7324], ["Sc", 0.1748, 0.6847, 0.6894], ["O", 0.1419, 0.9938, 0.8991], ["O", 0.7323, 0.4552, 0.8313], ["O", 0.8349, 0.3255, 0.7131], ["O", 0.1635, 0.5118, 0.7155], ["Er", 0.8365, 0.4872, 0.9288], ["O", 0.2127, 0.5547, 0.9072], ["O", 0.3, 0.4991, 0.8522], ["O", 0.9949, 0.1254, 0.7806], ["O", 0.8303, 0.7945, 0.9059], ["O", 0.5045, 0.5001, 0.6653], ["Er", 0.1904, 0.21, 0.7493], ["Er", 0.4044, 0.569, 0.808], ["O", 0.1699, 0.3569, 0.6647], ["Er", 0.1847, 0.0002, 0.6847], ["O", 0.84, 0.3582, 0.8903], ["Er", 0.8187, 0.1567, 0.8667], ["Sc", 0.3441, 0.0156, 0.9312], ["Sc", 0.4933, 0.3224, 0.6881], ["O", 0.0061, 0.5193, 0.9579], ["O", 0.3305, 0.35, 0.9065], ["Sc", 0.0081, 0.3383, 0.6905], ["Sc", 0.8406, 0.5024, 0.692], ["O", 0.6631, 0.3585, 0.9584], ["Er", 0.349, 0.9895, 0.75], ["Er", 0.8576, 0.0027, 0.6914], ["O", 0.4845, 0.177, 0.9067], ["Sc", 0.936, 0.9737, 0.8137], ["O", 0.3356, 0.8411, 0.7142], ["Er", 0.9786, 0.7822, 0.7505], ["Er", 0.5956, 0.94, 0.9353], ["O", 0.6794, 0.967, 0.7759], ["Er", 0.6686, 0.7842, 0.7553], ["Sc", 0.1805, 0.6829, 0.9364], ["O", 0.7888, 0.9905, 0.8357], ["O", 0.6507, 0.8078, 0.9587], ["Sc", 0.2668, 0.7976, 0.8116], ["O", 0.6669, 0.4904, 0.714], ["O", 0.6691, 0.3309, 0.6649], ["O", 0.635, 0.4781, 0.9036], ["O", 0.4579, 0.8075, 0.8321], ["O", 0.5271, 0.0039, 0.6639], ["O", 0.9949, 0.9969, 0.9583], ["Er", 0.6243, 0.3083, 0.8693], ["O", 0.2623, 0.6306, 0.7896], ["O", 0.3576, 0.3371, 0.7179], ["Sc", 0.6784, 0.6646, 0.6898], ["O", 0.3611, 0.8509, 0.9113], ["O", 0.0323, 0.2224, 0.8895], ["O", 0.8195, 0.8171, 0.7201], ["O", 0.0078, 0.6497, 0.7179], ["Sc", 0.4615, 0.4819, 0.8727], ["Sc", 0.9941, 0.843, 0.9334], ["O", 0.5221, 0.6679, 0.8988], ["O", 0.3385, 0.1654, 0.9583], ["O", 0.6752, 0.8306, 0.6654], ["O", 0.016, 0.0018, 0.6634], ["O", 0.7965, 0.1255, 0.9576], ["O", 0.8878, 0.7979, 0.8417], ["O", 0.3649, 0.1873, 0.771], ["O", 0.8301, 0.6684, 0.9567], ["O", 0.1619, 0.6772, 0.8533], ["O", 0.3234, 0.6531, 0.96], ["Er", 0.3388, 0.5017, 0.695], ["O", 0.1662, 0.8464, 0.9575], ["Sc", 0.1937, 0.1846, 0.8786], ["Sc", 0.6636, 0.1666, 0.6903], ["Sc", 0.5929, 0.9941, 0.813], ["O", 0.6923, 0.2622, 0.7744], ["O", 0.0208, 0.6821, 0.9089], ["O", 0.3459, 0.1721, 0.6622], ["Sc", 0.8344, 0.3925, 0.8033], ["Er", 0.063, 0.8095, 0.8671], ["O", 0.8506, 0.8157, 0.783], ["Er", 0.574, 0.3524, 0.7542], ["O", 0.5882, 0.5803, 0.7796], ["O", 0.4138, 0.2854, 0.8538], ["O", 0.9953, 0.1844, 0.7197]]}, "definitions": "The barrier for holes is the channel's valence edge less the insulator's, and that for electrons is the insulator's conduction edge less the channel's. By our own rule, the glass's valence edge passes over one filled level for every 20 anions, which in oxides usually puts it 0.2 to 0.7 eV under the highest, and with nitrogen can put it further. Its conduction edge passes over up to as many empty levels that are spread over fewer than ten atoms.", "run_times": ["r²SCAN and HSE06 on the channel's crystal in our DFT code (4 atoms): 11 s on 16 vCPUs (Intel Xeon).", "melt, quench and vibrations of the glass with PET-MAD, 6 runs (100 atoms): 2,528 to 2,619 s each on 4 vCPUs (AMD EPYC).", "r²SCAN relaxation of the glass in our DFT code, 6 runs (100 atoms): 196 to 622 s each on 16 vCPUs (Intel Xeon).", "levels of the glass in our DFT code, once with HSE06 and twice with dielectric-dependent PBE0, 6 runs (100 atoms): 238 to 430 s each on 16 vCPUs (AMD EPYC, Intel Xeon).", "melt and quench of the insulator on the channel with PET-MAD, 10 runs (282 atoms): 744 to 2,513 s each on 16 vCPUs (AMD EPYC, Intel Xeon).", "r²SCAN relaxation of the stack in our DFT code, 10 runs (372 atoms): 472 to 1,473 s each on 16 vCPUs (AMD EPYC, Intel Xeon)."]}